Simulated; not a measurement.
{"formula": "Sr3Cu4Zn4", "space_group": "Immm", "property": "plasma frequency and Fermi velocity", "method": {"name": "r²SCAN", "program": "The DFT code and BoltzTraP2 26.3.1", "known_error": "In our tests on 28 metals, its plasma frequencies missed the measured ones by 13% in the median and were mostly too high, most of all in the magnets Fe and FeSn, at 1.7 and 2.6 times the measured."}, "notes": ["BoltzTraP2 interpolated the bands from 1056 irreducible k-points. The sums over the Fermi surface are at 300 K, without spin–orbit coupling. The plasma frequency is Drude's, unscreened. All electrons are taken to have one mean free path λ, which isn't calculated. Correlations that make electrons heavier are left out."], "structure": {"cell": {"a": 4.349, "b": 4.33, "c": 24.922}, "sites": [["Sr", "2a", 0, 0, 0], ["Sr", "4j", 0.5, 0, 0.3503], ["Cu", "4i", 0, 0, 0.4505], ["Cu", "4j", 0.5, 0, 0.2008], ["Zn", "4i", 0, 0, 0.2494], ["Zn", "4j", 0.5, 0, 0.1005]], "relaxed_in": "r²SCAN", "starting_structure": "a calculated one from the Alexandria database"}, "values": {"plasma_frequency_eV": 4.75, "rms_fermi_velocity_1e5_m_per_s": 5.93, "resistivity_times_mean_free_path_1e-16_ohm_m2": 14.0, "lowest_plasma_frequency_eV": 4.47, "highest_plasma_frequency_eV": 5.08, "resistivity_times_mean_free_path_along_best_axis_1e-16_ohm_m2": 12.1, "resistivity_times_mean_free_path_along_worst_axis_1e-16_ohm_m2": 15.2}, "ground_state": {"method": "r²SCAN", "program": "dft", "energy_above_hull_meV_per_atom": 44, "magnetic_order": "none"}, "notes_on_the_results": {"notes": ["The plasma frequency is 5.08 eV along b, 4.69 along c and 4.47 along a, with a root mean square of 4.75. On their own k-mesh, these sums have 0.52 states per eV and atom at the Fermi level.", "The resistivity times λ is 12.1 × 10⁻¹⁶ Ω m² along b, 15.1 along a and 15.2 along c, with a harmonic mean of 14.0."]}, "run_times": {"this_property": ["r²SCAN single point with band energies, 7 runs (11 atoms, 200 k-points): from 12 s (bands at 75 k-points) to 32 s (bands at 1,056 k-points) on 16 vCPUs (AMD EPYC), summing to 2.5 min.", "BoltzTraP2, band interpolation and Boltzmann transport, 4 runs (11 atoms, 11 bands): from 7 s (75 irreducible k-points) to 12 s (1,056 irreducible k-points) on 4 vCPUs (Intel Xeon), summing to 35 s.", "Together these used 42 vCPU-minutes."]}}